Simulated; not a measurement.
{"formula": "Sr2MgGa2As4", "space_group": "C2/m", "property": "band gap", "method": {"name": "HSE06, without phonons or spin–orbit coupling, but for the values that name the coupling", "program": "dft", "known_error": "In our tests on 27 semiconductors to which it gave under 1 eV, HSE06 missed the measured gap by 0.2 eV on average."}, "notes": ["HSE06's band edges were sought on its k-mesh, at points where the ground state's bands lie at or near their edges, and where its own levels pointed to a narrower gap. So a place that symmetry doesn't fix is usually taken from those bands, and is only rough.", "The change that spin–orbit coupling makes to the gap is from HSE06 made self-consistent with it.", "Coordinates of k are in the reciprocal axes of the conventional cell."], "caution": "The crystal's structure or ground state is in some doubt; see the notes after the results.", "values": {"band_gap_eV": 0.26, "gap_type": "indirect", "valence_top_at": "zone-boundary point k = (0.5, 0.5, 0)", "conduction_bottom_at": "near k = (0.76, 0, −0.41)", "least_direct_gap_eV": 0.65, "least_direct_gap_at": "near k = (0.6, 0, −0.33)", "band_gap_with_spin_orbit_eV": 0.26, "least_direct_gap_with_spin_orbit_eV": 0.65}, "structure": {"cell": {"a": 15.623, "b": 3.999, "c": 7.334, "beta": 109.05}, "sites": [["Sr", "4i", 0.1217, 0, 0.5429], ["Mg", "2a", 0, 0, 0], ["Ga", "4i", 0.333, 0, 0.0115], ["As", "4i", 0.2157, 0, 0.2039], ["As", "4i", 0.4815, 0, 0.2456]], "relaxed_in": "r²SCAN", "starting_structure": "a calculated one from the Alexandria database"}, "ground_state": {"method": "r²SCAN", "program": "dft", "energy_above_hull_meV_per_atom": 109, "band_gap_eV": 0.0, "magnetic_order": "none"}, "notes_on_the_results": {"notes": ["The remaining notes are on the crystal's structure and ground state.", "The ground state's bands, in r²SCAN, touch or overlap only slightly, and that functional can close a real gap."]}, "run_times": {"this_property": ["HSE06 single point with band energies, 9 runs (9 atoms): from 22 s (36 k-points, bands at 11 k-points) to 45 s (80 k-points, bands at 8 k-points) on 16 vCPUs (Intel Xeon), summing to 5.2 min.", "r²SCAN+SOC single point with band energies (9 atoms, 60 k-points, with a search for the band edges over many further k-points): 15 s on 16 vCPUs (Intel Xeon).", "HSE06+SOC single point with band energies, 3 runs (9 atoms, 48 k-points): from 4.2 min (bands at 11 k-points) to 6.7 min (bands at 10 k-points) on 16 vCPUs (Intel Xeon), summing to 16 min.", "Together these used 5.6 vCPU-hours."]}}